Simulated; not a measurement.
{"layers_of": "Cp", "formula": "C5H5", "series": "Only the coverage changes.", "abbreviations": {"Cp": "cyclopentadienyl, C5H5"}, "face": "Mo(321)", "about": "Part of a network of reactions for the thermal atomic layer deposition of Mo on itself. The slab was cut from the crystal at rev-vdW-DF2's lattice (a = 3.149 Å), and is 8.2 Å thick, with its lowest 45% of atoms held. It has narrow (110) terraces, between close-packed steps. In rev-vdW-DF2's tests of this slab with Cl, CO and an adatom, a finer k-mesh than the energies' moved an energy of adsorption by up to 0.02 eV (0.9%), a wider cell (where the site was the same) by 0.010 eV (0.5%), and more held layers by 0.007 eV (0.4%), where the percentages are of those energies' mean size.", "method": "Plane-wave PAW DFT in our DFT code. rev-vdW-DF2 made the structures and vibrations, from starts that learned potentials proposed, and r²SCAN+rVV10, optB88-vdW and RPBE are single points on those structures. optB88-vdW is close kin to rev-vdW-DF2, so their agreement shows little. RPBE has no dispersion, so it binds large fragments too weakly, to the slab and to each other. A star marks what is adsorbed. Energies are electronic, with no zero-point energy unless they say so. PET-MAD ran with D3 dispersion. The slab is Mo66, with its lowest 30 atoms held, in a cell of 1.11 nm² by 27.5 Å, with a dipole correction. Its k-mesh is 2×2 shifted for structures and 3×3 for energies, which are extrapolated from a Gaussian smearing of 0.2 eV. Each energy had a search for lower electronic states. rev-vdW-DF2's also tested for a magnet, and the other methods have spin only where it found one. Each layer is the lowest that was found with every copy whole and touching the slab, and with no atom of the slab over about 1.8 Å from its site. It has to repeat with the cell, so an order that doesn't fit is missed. Copies may not come within bonding distance, of about 1.25 single bonds, except by metal, Si or B atoms, or as bare P. Nothing here tests a layer against breaking up, or against a compound of the film. The cell holds only a few copies, and some counts can't pack evenly in it. So where the binding jumps, and by how much, depends on the cell as well as on the ligand. ", "known_errors": ["Against 9 binding energies of H, O and small molecules on Ru, Rh and Ir, derived from measurements, the mean absolute error was 0.33 eV (29% of the mean size) in rev-vdW-DF2, 0.49 (43%) in r²SCAN+rVV10, 0.33 (29%) in optB88-vdW and 0.29 (25%) in RPBE. In rev-vdW-DF2, all of them were too strong. RPBE's error is mostly that of NH₃ and two alkanes, which it binds too weakly or not at all. In rev-vdW-DF2, 7 differences between them of over 0.2 eV (0.61 on average) were 25% off, and 100% had the right sign. So rev-vdW-DF2 missed our pass mark (0.2 eV and 25%, with differences under 50% off and 85% right in sign). Trends between faces are barely tested. No measured case had a halogen, a precursor or a large ligand, or was on Mo or a compound.", "Against the 7 densest layers seen in vacuum on Ru and Rh, the mean absolute error was 0.10 of a layer (17% of the mean size) in rev-vdW-DF2, 0.14 (23%) in r²SCAN+rVV10, 0.10 (17%) in optB88-vdW and 0.08 (14%) in RPBE. Ours end where one more molecule binds by under 30 kT, partly at assumed temperatures, and Cl's and Br's were 56% and 31% too dense in rev-vdW-DF2, though slow sticking may limit the measured ones. Against 2 measured falls of binding with coverage on Ru, the mean absolute error was 0.18 eV (41% of the mean size) in rev-vdW-DF2, 0.15 (34%) in r²SCAN+rVV10, 0.18 (40%) in optB88-vdW and 0.07 (16%) in RPBE. So rev-vdW-DF2 met our pass mark (20% in the layers, and 0.2 eV and 50% in the falls). No measured case was of a large ligand, or on Mo or a compound.", "For 42 random fragments and faces, a search twice as long from another seed differed by 0.010 eV a copy on average over 216 counts (4% of their mean change with coverage), and 0.24 at worst, where no atom of the slab had moved by over 0.8 Å. Where one had, it was 0.037 eV a copy on average over 69 counts (11% of their mean change with coverage), and 0.23 at worst.", "In 54 random cases with no spin in the narrower cells, VASP's r²SCAN+rVV10 gave the changes in a copy's mean energy with coverage within 0.011 eV of this program's on average (2.4% of their mean size), and 0.05 eV at worst."], "search": "At each count the learned potential PET-MAD began 64 to 112 relaxations, of ordered and random arrangements and of changes to the lowest. Another learned potential also ranked the lowest, with short anneals. DFT relaxed up to 5 of each count, and a lower one may exist.", "reaction": "5 CH4(g) → (Cp)* + 7.5 H2(g)", "how_to_read": "A further copy's energy is the mean for those added since the row before. Structures have z from the clean slab's highest atom, and leave out H. Distances between copies leave out H.", "clean_face_in_rev-vdW-DF2": {"sides_Å": [[9.96, 0.0], [-1.99, 11.18]], "repeats_of_its_smallest_cell": 6, "work_function_eV": 4.45, "highest_atoms_Å": "Mo 5.02 -0.02 -2.32; Mo 5.02 9.29 -2.31; Mo 3.02 1.84 -2.32; Mo 7.01 7.43 -2.32; Mo -0.96 5.56 -2.31; Mo 1.03 3.70 -2.32; Mo 6.00 2.38 -1.45; Mo 7.99 0.52 -1.45; Mo 4.01 4.24 -1.45; Mo 7.99 9.83 -1.45; Mo 0.03 7.97 -1.45; Mo 2.02 6.10 -1.45; Mo 0.97 10.40 -0.74; Mo 2.96 8.54 -0.74; Mo 0.97 1.08 -0.74; Mo 4.95 6.67 -0.74; Mo 6.94 4.81 -0.74; Mo 8.93 2.95 -0.74; Mo 3.97 10.88 0.00; Mo 5.96 9.02 0.00; Mo 3.96 1.57 0.00; Mo 7.95 7.16 0.00; Mo -0.02 5.30 0.00; Mo 1.97 3.43 0.00"}, "layers": [{"copies": 1, "per_nm²": 0.9, "each_further_copy_eV": {"rev-vdW-DF2": 3.1, "r²SCAN+rVV10": 3.54, "optB88-vdW": 3.16, "RPBE": 4.66, "range": "1.56 eV, 43% of their mean size (0.44 eV without RPBE)", "signs": "agree"}, "in_rev-vdW-DF2": {"copies_by_their_bonds": {"C to 1 Mo (×4); C to 2 Mo": 1}, "bonds_to_the_slab_Å": {"C–Mo": "2.29 to 2.52"}, "mean_bader_charge_e": -0.51, "work_function_eV": 3.99, "largest_move_of_a_slab_atom_Å": 0.23, "structure_Å": "C 3.27 4.09 2.06; C 2.01 4.72 2.26; C 1.01 3.70 2.41; C 1.65 2.43 2.29; C 3.06 2.67 2.06"}}, {"copies": 2, "per_nm²": 1.8, "each_further_copy_eV": {"rev-vdW-DF2": 3.25, "r²SCAN+rVV10": 3.68, "optB88-vdW": 3.3, "RPBE": 4.84, "range": "1.59 eV, 42% of their mean size (0.43 eV without RPBE)", "signs": "agree"}, "mean_of_all_copies_eV": {"rev-vdW-DF2": 3.18, "r²SCAN+rVV10": 3.61, "optB88-vdW": 3.23, "RPBE": 4.75}, "in_rev-vdW-DF2": {"copies_by_their_bonds": {"C to 1 Mo (×4); C to 2 Mo": 2}, "bonds_to_the_slab_Å": {"C–Mo": "2.29 to 2.52"}, "to_the_nearest_other_copy_Å": "4.58", "mean_bader_charge_e": -0.57, "work_function_eV": 3.66, "largest_move_of_a_slab_atom_Å": 0.23, "structure_Å": "C 5.25 2.28 2.03; C 3.98 2.87 2.25; C 3.02 1.82 2.42; C 3.69 0.57 2.31; C 5.09 0.85 2.05; C 9.26 7.86 2.02; C 7.99 8.48 2.23; C 7.01 7.46 2.42; C 7.66 6.19 2.32; C 9.06 6.43 2.05"}}, {"copies": 3, "per_nm²": 2.7, "each_further_copy_eV": {"rev-vdW-DF2": 3.77, "r²SCAN+rVV10": 4.24, "optB88-vdW": 3.75, "RPBE": 5.53, "range": "1.78 eV, 41% of their mean size (0.49 eV without RPBE)", "signs": "agree"}, "mean_of_all_copies_eV": {"rev-vdW-DF2": 3.37, "r²SCAN+rVV10": 3.82, "optB88-vdW": 3.41, "RPBE": 5.01}, "in_rev-vdW-DF2": {"copies_by_their_bonds": {"C to 1 Mo (×4); C to 2 Mo": 3}, "bonds_to_the_slab_Å": {"C–Mo": "2.30 to 2.50"}, "to_the_nearest_other_copy_Å": "3.38 to 3.39", "mean_bader_charge_e": -0.56, "work_function_eV": 3.48, "largest_move_of_a_slab_atom_Å": 0.29, "structure_Å": "C 6.07 7.98 2.41; C 5.25 9.12 2.60; C 6.02 10.30 2.35; C 7.34 9.90 1.99; C 7.37 8.46 2.01; C 3.56 0.34 2.26; C 2.98 1.61 2.52; C 4.01 2.60 2.48; C 5.24 1.95 2.22; C 4.97 0.55 2.06; C 1.12 4.46 2.06; C 1.46 5.85 2.08; C 0.27 6.57 2.35; C -0.80 5.63 2.54; C -0.28 4.32 2.37"}}, {"copies": 4, "per_nm²": 3.6, "each_further_copy_eV": {"rev-vdW-DF2": 5.23, "r²SCAN+rVV10": 5.88, "optB88-vdW": 5.48, "RPBE": 8.06, "range": "2.83 eV, 46% of their mean size (0.65 eV without RPBE)", "signs": "agree"}, "mean_of_all_copies_eV": {"rev-vdW-DF2": 3.84, "r²SCAN+rVV10": 4.33, "optB88-vdW": 3.92, "RPBE": 5.77}, "in_rev-vdW-DF2": {"copies_by_their_bonds": {"C to 1 Mo (×4); C to 2 Mo": 2, "C to 1 Mo (×2); C to 3 Mo (×2); H to 1 Mo (×2)": 1, "C to 1 Mo (×3); C to 2 Mo; C to 3 Mo": 1}, "bonds_to_the_slab_Å": {"C–Mo": "2.12 to 2.63", "H–Mo": "2.01 to 2.05"}, "to_the_nearest_other_copy_Å": "2.99 to 3.37", "mean_bader_charge_e": -0.87, "work_function_eV": 3.34, "largest_move_of_a_slab_atom_Å": 0.38, "structure_Å": "C 5.34 3.76 2.23; C 6.47 4.14 1.53; C 7.02 2.99 0.76; C 6.02 1.85 1.04; C 5.03 2.40 1.99; C 6.56 7.74 2.14; C 5.15 7.46 1.97; C 4.44 8.67 2.28; C 5.39 9.67 2.62; C 6.69 9.11 2.56; C 1.06 -0.56 0.89; C 0.87 0.82 1.39; C 2.21 1.29 1.81; C 3.12 0.10 1.76; C 2.35 -1.09 1.39; C 0.06 6.54 2.36; C 1.40 6.31 1.94; C 1.64 4.90 1.98; C 0.44 4.26 2.46; C -0.53 5.27 2.67"}}, {"copies": 5, "per_nm²": 4.5, "each_further_copy_eV": {"rev-vdW-DF2": 6.74, "r²SCAN+rVV10": 7.43, "optB88-vdW": 6.86, "RPBE": 9.15, "range": "2.41 eV, 32% of their mean size (0.69 eV without RPBE)", "signs": "agree"}, "mean_of_all_copies_eV": {"rev-vdW-DF2": 4.42, "r²SCAN+rVV10": 4.95, "optB88-vdW": 4.51, "RPBE": 6.45}, "in_rev-vdW-DF2": {"copies_by_their_bonds": {"C to 1 Mo (×2); C to 2 Mo (×2); C to 4 Mo; H to 1 Mo (×2)": 1, "C to 1 Mo (×2); C to 2 Mo (×3); H to 1 Mo (×2)": 1, "C to 1 Mo (×4); C to 2 Mo": 1, "C to 1 Mo; C to 2 Mo (×4)": 1, "C to 1 Mo": 1}, "bonds_to_the_slab_Å": {"C–Mo": "2.14 to 2.69", "H–Mo": "2.01 to 2.10"}, "to_the_nearest_other_copy_Å": "2.96 to 3.15", "mean_bader_charge_e": -0.91, "work_function_eV": 3.94, "largest_move_of_a_slab_atom_Å": 0.38, "structure_Å": "C 7.97 0.53 0.80; C 8.33 1.93 1.15; C 9.75 1.96 1.45; C 10.30 0.63 1.37; C 9.29 -0.21 0.73; C 5.03 2.80 1.65; C 3.63 3.14 1.95; C 3.36 4.53 1.54; C 4.53 4.96 0.72; C 5.55 3.86 0.77; C 0.75 6.25 2.43; C 0.45 4.87 2.63; C -0.96 4.71 2.48; C -1.53 5.99 2.22; C -0.47 6.94 2.21; C 2.98 9.55 1.61; C 1.68 8.98 1.19; C 0.64 9.93 1.48; C 1.26 11.16 1.86; C 2.70 10.98 1.95; C 5.29 7.45 3.12; C 5.99 8.60 2.55; C 7.12 8.84 3.44; C 7.14 7.86 4.40; C 6.02 6.99 4.20"}}, {"copies": 6, "per_nm²": 5.4, "each_further_copy_eV": {"rev-vdW-DF2": 7.57, "r²SCAN+rVV10": 8.21, "optB88-vdW": 7.6, "RPBE": 9.87, "range": "2.30 eV, 28% of their mean size (0.64 eV without RPBE)", "signs": "agree"}, "mean_of_all_copies_eV": {"rev-vdW-DF2": 4.95, "r²SCAN+rVV10": 5.49, "optB88-vdW": 5.03, "RPBE": 7.02}, "in_rev-vdW-DF2": {"copies_by_their_bonds": {"C to 1 Mo (×2)": 3, "C to 1 Mo; C to 2 Mo (×2); C to 3 Mo (×2)": 1, "C to 1 Mo; C to 2 Mo (×2); C to 3 Mo (×2); H to 1 Mo": 1, "C to 1 Mo (×2); C to 2 Mo (×2); C to 4 Mo; H to 1 Mo (×2)": 1}, "bonds_to_the_slab_Å": {"C–Mo": "2.14 to 2.70", "H–Mo": "2.06 to 2.17"}, "to_the_nearest_other_copy_Å": "3.08 to 3.09", "mean_bader_charge_e": -0.89, "work_function_eV": 4.1, "largest_move_of_a_slab_atom_Å": 0.12, "structure_Å": "C 3.93 11.42 3.52; C 5.26 11.62 3.95; C 6.07 10.65 3.36; C 5.27 9.84 2.50; C 3.90 10.34 2.61; C 1.93 3.99 3.50; C 3.23 4.29 3.93; C 4.12 3.35 3.37; C 3.37 2.46 2.55; C 1.98 2.88 2.62; C 7.93 7.75 3.44; C 9.26 7.97 3.85; C 10.07 6.99 3.27; C 9.26 6.14 2.45; C 7.89 6.64 2.56; C 6.28 3.52 0.91; C 7.66 3.76 1.33; C 8.40 2.52 1.39; C 7.55 1.48 0.78; C 6.10 2.01 0.88; C 2.08 5.76 0.84; C 2.29 7.25 0.91; C 3.68 7.46 1.32; C 4.39 6.19 1.36; C 3.51 5.20 0.74; C -1.90 9.75 0.78; C -1.57 11.15 1.16; C -0.16 11.19 1.47; C 0.44 9.89 1.35; C -0.55 9.02 0.69"}}], "denser_layers": "With 7 copies PET-MAD's relaxations left no such layer: two copies came within bonding distance (26 starts); a copy rose out of contact with the slab (6 starts). DFT didn't try that count. Beyond 4 in the cell further copies bind over 3.5 eV more weakly than a lone one in rev-vdW-DF2, so those rows are forced packings. A real layer may saturate well before that.", "whether_the_methods_agree_on_further_copies": {"margin_eV": 0.05, "on_each_member's_sign": {"agree": 6, "disagree": 0}, "on_each_pair's_order": {"agree": 15, "disagree": 0}}, "run_times": ["a search for a fragment's layers with the learned potential PET-MAD (146 atoms): 3,382 s on 16 vCPUs (AMD EPYC).", "anneals by molecular dynamics, and relaxations with a learned potential, and not DFT, 6 runs (76 to 126 atoms): 99 to 132 s each on one shared H100.", "relaxations with a learned potential, and not DFT, 6 runs (76 to 126 atoms): 1 to 3 s each on one shared H100.", "rev-vdW-DF2 relaxation of a slab in our DFT code, 27 runs (66 to 126 atoms): 29 to 479 s each on 16 vCPUs (AMD EPYC).", "rev-vdW-DF2 single point on a slab in our DFT code, with a search for lower electronic states, 8 runs (66 to 126 atoms): 27 to 652 s each on 16 vCPUs (AMD EPYC).", "r²SCAN+rVV10 single point on a slab in our DFT code, with a search for lower electronic states, 7 runs (66 to 126 atoms): 185 to 297 s each on 16 vCPUs (AMD EPYC).", "optB88-vdW single point on a slab in our DFT code, with a search for lower electronic states, 7 runs (66 to 126 atoms): 40 to 123 s each on 16 vCPUs (AMD EPYC).", "RPBE single point on a slab in our DFT code, with a search for lower electronic states, 7 runs (66 to 126 atoms): 35 to 89 s each on 16 vCPUs (AMD EPYC)."]}